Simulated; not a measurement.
{"formula": "InHfTaO6", "space_group": "P-31c", "property": "lattice thermal conductivity", "of": {"temperature_K": 300}, "method": {"name": "the phonons' Boltzmann equation with three-phonon, four-phonon and isotope scattering, and wave-like tunnelling between branches, on forces from r²SCAN", "program": "The DFT code, phono3py 4.13 and FourPhonon 1.3, with our own scripts for the force constants", "known_error": "In our test of r²SCAN near 300 K on 44 crystals that are bonded in three dimensions, it lay typically 13% above single crystals' measured values and 50% above polycrystals', and one in ten was off by a factor of 2."}, "notes": ["The crystal is taken as perfectly ordered, and any mixing of its elements on one kind of site, as in a solid solution, would usually lower the conductivity, and greatly if their masses differ widely.", "The conductivity is a mean over directions, for the perfect lattice as it is at 0 K, whether or not that survives to this temperature.", "The force constants were fitted to the forces in 78 randomly displaced supercells, with Born charges found by perturbation theory with r²SCAN.", "The strongest bonds set the cubic forces' share, which says little of a loosely held atom.", "The carriers' medians are weighted by the heat that each mode carries, and that of the free path needn't be the product of the other two. These medians follow whichever modes still carry the heat, so more scattering can raise them.", "Branches are counted from the lowest at each wavevector.", "The phonons' mesh has 405 wavevectors, and a listed mode's share of the heat is that of all its equivalent wavevectors together. The modes nearest Γ also stand for the longer waves that the mesh misses, so their shares, and those of the lowest frequencies, depend on the mesh.", "Tunnelling between branches is in the conductivity, and is left out of the shares of the heat and of the medians.", "Wavevectors q are in the reciprocal axes of the conventional cell.", "The values leave out spin–orbit coupling.", "The remaining notes are on the crystal's structure and ground state.", "In a wide-gap oxide of Ti, V, Nb, Ta, Mo or W, the gap in r²SCAN is typically 0 to 15% below the measured edge of absorption, by our tests."], "structure": {"cell": {"a": 5.307, "c": 9.105}, "sites": [["In", "2b", 0, 0, 0], ["Hf", "2c", "1/3", "2/3", 0.25], ["Ta", "2d", "2/3", "1/3", 0.25], ["O", "12i", 0.013, 0.3541, 0.6331]], "relaxed_in": "r²SCAN", "starting_structure": "a calculated one from the Alexandria database"}, "values": {"conductivity_W_per_m_K": 8.1, "conductivity_by_axis_W_per_m_K": {"a": 8.7, "b": 8.7, "c": 6.8}, "isotopically_pure_conductivity_W_per_m_K": 8.1, "conductivity_in_100_nm_grains_W_per_m_K": 4.6, "conductivity_by_axis_within_one_100_nm_grain_W_per_m_K": {"a": 5.0, "b": 5.0, "c": 3.9}, "frequency_below_which_heat_is_carried_in_100_nm_grains_cm-1": {"50%": 87, "90%": 263}, "percent_of_heat_by_the_lowest_three_branches_in_100_nm_grains": 39, "lattice_thermal_diffusivity_mm2_per_s": 3.2, "isochoric_heat_capacity_MJ_per_m3_K": 2.56, "heat_carriers": {"median_free_path_nm": 78, "median_speed_km_per_s": 2.7, "median_lifetime_ps": 19, "percent_of_heat_capacity_that_carries_half_the_heat": 0.57}, "frequency_below_which_heat_is_carried_cm-1": {"50%": 51, "90%": 174}, "percent_of_heat_by_frequency_cm-1": {"0 to 50": 40, "50 to 100": 36, "100 to 150": 11, "150 to 200": 5, "200 to 250": 2, "250 to 300": 2, "over 300": 4}, "percent_of_heat_by_branch": {"1": 21, "2": 21, "3": 19, "4": 3, "5": 4, "6": 2, "7 to 54": 30}, "modes_that_carry_the_most_heat": [{"branch": 3, "at": "q = (1/9, 0, 0)", "equivalent_wavevectors": 6, "frequency_cm-1": 52, "speed_km_per_s": 6.2, "lifetime_ps": 42, "percent_of_heat": 10.8}, {"branch": 2, "at": "q = (1/9, 0, 0)", "equivalent_wavevectors": 6, "frequency_cm-1": 26, "speed_km_per_s": 3.1, "lifetime_ps": 140, "percent_of_heat": 8.9}, {"branch": 1, "at": "q = (1/9, 0, 1/5)", "equivalent_wavevectors": 12, "frequency_cm-1": 31, "speed_km_per_s": 2.7, "lifetime_ps": 100, "percent_of_heat": 8.3}, {"branch": 3, "at": "q = (0, 0, 1/5)", "equivalent_wavevectors": 2, "frequency_cm-1": 35, "speed_km_per_s": 4.7, "lifetime_ps": 130, "percent_of_heat": 5.9}, {"branch": 2, "at": "q = (1/9, 0, 1/5)", "equivalent_wavevectors": 12, "frequency_cm-1": 33, "speed_km_per_s": 2.9, "lifetime_ps": 34, "percent_of_heat": 3.2}, {"branch": 1, "at": "q = (1/9, 0, 2/5)", "equivalent_wavevectors": 12, "frequency_cm-1": 46, "speed_km_per_s": 2.5, "lifetime_ps": 56, "percent_of_heat": 3.0}, {"branch": 5, "at": "q = (1/9, 1/9, 0)", "equivalent_wavevectors": 6, "frequency_cm-1": 87, "speed_km_per_s": 5.7, "lifetime_ps": 13, "percent_of_heat": 2.1}, {"branch": 7, "at": "q = (1/9, 1/9, 1/5)", "equivalent_wavevectors": 6, "frequency_cm-1": 91, "speed_km_per_s": 5.0, "lifetime_ps": 17, "percent_of_heat": 2.0}], "heat_capacity_weighted_anharmonic_linewidth_percent_of_frequency": 2.0, "cubic_forces_at_classical_thermal_displacements_percent_of_harmonic": 14, "four_phonon_percent_of_heat_carrying_phonons_scattering": 5, "tunnelling_percent_of_conductivity": 5}, "ground_state": {"method": "r²SCAN", "program": "dft", "energy_above_hull_meV_per_atom": 98, "magnetic_order": "none"}, "notes_on_the_results": {"notes": ["The conductivity would be 5% higher without four-phonon scattering, and unchanged in the relaxation-time approximation.", "Our own correction for the longest sound waves, which phono3py's mesh samples poorly, gives 17% of the conductivity.", "The grains' walls are taken to scatter every phonon. The conductivity in grains includes 0.43 W/(m K) of tunnelling, which was calculated again with the walls' scattering added to the modes' widths. The values by axis within one grain include tunnelling.", "Tunnelling isn't calculated again for the mean values without four-phonon scattering and with one isotope of each element, but is held at 0.43 W/(m K).", "By the fitted force constants, the lowest optical mode at Γ is 56 cm⁻¹, moving the atoms mostly along c, with 62% of its kinetic energy on Hf and 36% on Ta; and the lowest mode of the waves that double the cell, at A, is 52 cm⁻¹, moving the atoms mostly perpendicular to c, with 34% of its kinetic energy on Hf, 33% on Ta, 17% on In and 16% on O. A mode can be low because its atoms are heavy, so these shares needn't show which atom is held most loosely.", "A separate calculation of its harmonic spectrum, by frozen waves, found no imaginary mode at its own wavevectors."]}, "run_times": {"this_property": ["Drawing of randomly displaced supercells: 2 s on 4 vCPUs (Intel Xeon).", "r²SCAN single point, 76 runs: from 8 s to 23 s (both of those: 90 atoms, 4 k-points) on 16 vCPUs, summing to 18 min.", "r²SCAN single point, 6 runs (54 atoms, 6 k-points): 18 to 22 s each on 4 vCPUs (AMD EPYC), summing to 1.9 min.", "r²SCAN DFPT permittivity and Born charges with their ground state (18 atoms, 48 k-points, further k-points of its own for the field's response): 14 s on 16 vCPUs (AMD EPYC).", "phono3py and FourPhonon, phonon Boltzmann transport with three-phonon scattering and randomly sampled four-phonon processes, after a fit of force constants to given forces (18 atoms, 405 three-phonon q-points): 5.7 min on 16 vCPUs (AMD EPYC).", "Together these used 6.4 vCPU-hours."]}}